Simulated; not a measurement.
{"film": "amorphous In–Ga oxide (In:Ga = 3:1)", "defect": "an oxygen vacancy", "method": "Plane-wave PAW DFT in VASP 6.6.1, with the potentials In_d, Ga_d_GW, Zn, O and H, at 450 eV, in a periodic amorphous cell of about 72 metal atoms, made self-consistent at the one k-point (¼, ¼, ¼). Each run begins with a rough one in PBEsol, which in a charged cell gives a BRMIX warning, as it starts from neutral atoms. Every run is a single point at a structure that r²SCAN relaxed in our DFT code, in a cell that a learned potential had quenched. A defect's structure is a minimum from a search about one site. It needn't be the lowest there, nor its charge the stable one. The cell has one defect for about 100 O, and a uniform background cancels any charge. Its O are matched to the perfect film's by the least movement, which also names any vacant site, and a distance from the defect is from the nearest of that site and its H. r²SCAN and LAK are meta-GGAs, and HSE06 is a screened hybrid. A shift is a core electron's binding energy, as XPS sees it, less its element's mean in the perfect cell. An initial-state shift has no hole, and is that of the depth of r²SCAN's 1s level, for the metals too. A shift with the hole comes from the cost in total energy of taking an electron from one atom's O 1s, In 3d, Ga 2p or Zn 2p shell and out of the cell, while the valence electrons relax, without spin, and the atoms and the other core electrons are held. That cost less the 1s level's depth is set against its mean over eight O, or two atoms of that metal, drawn at random from the perfect cell, and the difference is added to the initial-state shift. A defect's cell is aligned with the perfect one on the levels of the half of the atoms that lie furthest from the defect. The atoms described are any hydroxyl's O, the nearest metal to any H on metal and, where electrons are trapped, the nearby metal or pair of metals whose spheres gain most s electrons in r²SCAN. Beside an H, those must also match the metals that hold the electrons in our DFT code. If that leaves no O or no metal, the most changed one is added, which is that within 4 Å whose 1s level the defect moves most, up or down. In, Ga and Zn count as bonded to O within 2.65, 2.35 and 2.5 Å, and to H within 2.45, 2.2 and 2.25, and H to O within 1.3.", "film's_making": "The film is modelled by 8 cubic, periodic and stoichiometric cells of 180 atoms, with no surface and no hydrogen of their own. A learned potential cooled each from a melt, at 10 K/ps from 1,900 to 700 K, at no pressure. r²SCAN relaxed the cells to zero pressure, though a cube keeps a shear stress of about 1 GPa, and aged them: it put a vacancy (neutral, and +2) or a proton at each O, or a hydride beside each metal atom, relaxed, undid that and relaxed again, and kept any form that was over 0.04 eV lower with no O–O or metal–metal bond. A wider search can still find lower ones. A sputtered or ALD film isn't made so, and its structure may differ.", "known_errors": "An initial-state shift can have the wrong sign beside a defect: in our first 450 or so defects, r²SCAN's hole added 0.4 to 1.0 eV at a hydroxyl, and took 0.3 to 1.0 eV from a metal with trapped electrons, 0.2 ± 0.1 from a hydride's metal and 0.1 ± 0.2 from an O beside a vacancy. Beside a charged defect that was alone, with no free carriers, the shifts would be roughly 0.2 eV higher for each positive charge and lower for each negative one, which can be 100% of them, and that isn't added. The few drawn atoms leave the zero of the shifts with a hole unsure by about 0.04 eV, or 8% of a shift of 0.5 eV. In five defects' cells, a cutoff of 600 eV or four k-points moved r²SCAN's shifts by at most 0.01 eV, or 2% of their mean size. Between gases, such shifts were within about 5% of those of PySCF with all electrons, though each metal had only two or three gases. No larger cell was tried, and no second code has repeated a film.", "lab_check": "Against hydroxyls' measured O 1s shifts in eight crystalline hydroxides and oxyhydroxides, r²SCAN's were 14% (0.16 eV) off on average, mostly too small, which passes our bar of 25%. LAK's and HSE06's were 12% off. In amorphous InGaZnO₄, ZnGa₂O₄ and ZnAl₂O₄, seven separations of O 1s from a metal's line, less the same in that metal's own oxide, were 92% (0.23 eV) off in r²SCAN, which misses that bar, though the sources themselves scatter by 0.1 to 0.3 eV. The shifts of metal–metal bonds in GaSe and InSe had the right sign and were 33% too small, but are too few for a test. No shift at a vacancy or a hydride was checked.", "series": "XPS shifts: oxygen vacancies in amorphous In–Ga oxide (In:Ga = 3:1)", "cell": {"name": "cell 3, site 103", "atoms_with_no_defect": "In54 Ga18 O108", "side_Å": 13.35, "film's_density_g/cm³": 6.51}, "charge": "0", "metals_about_the_vacant_site_in_the_perfect_film": "In4", "atoms_within_4_Å_of_the_defect_or_described_below,_by_their_numbers_in_this_cell,_xyz_in_Å": "the vacant site: 0.00 0.00 0.00; In 10: 1.84 0.31 -0.12; O 87: -1.93 0.56 -0.40; In 51: -0.40 0.54 -1.94; In 27: -1.42 0.58 1.69; O 104: 0.02 -0.73 2.28; O 81: -0.09 2.15 1.66; O 127: -0.40 -1.64 -2.43; In 14: 0.52 -2.60 1.46; O 113: 1.79 -2.49 -0.16; O 159: -0.16 2.74 -1.66; Ga 57: -3.12 -0.82 -0.12; O 152: 1.47 0.44 -3.03; O 124: -2.88 -1.05 1.66; O 111: 2.89 1.30 1.59; In 39: -0.75 3.49 0.23; O 166: -0.77 -3.51 0.08; In 45: 0.59 -3.33 -1.66; O 177: 2.94 2.16 -0.93; O 106: 3.85 -0.47 -0.56; O 174: 2.55 -1.81 2.42", "about_this_form": ["In r²SCAN this form's highest filled level lies over the conduction edge or within 0.3 eV of it, so in a larger cell the band may take its electrons."], "atoms": [{"line": "O 1s of atom 152", "is": "the most changed O within 4 Å", "neighbours_(and_how_many_O_each_metal_has)": "Ga at 1.81 Å (4 O), In at 2.12 Å (5 O), In at 2.16 Å (5 O)", "from_the_defect_Å": 3.39, "in_the_perfect_film": "Ga at 1.85 Å (4 O), In at 2.19 Å (5 O), In at 2.21 Å (6 O), In at 2.34 Å (5 O)", "moved_from_there_Å": 0.56, "initial-state_shift_in_r²SCAN_eV": -0.26, "of_which_the_change_from_the_perfect_film_eV": -0.49, "shift_with_the_hole_eV": {"r²SCAN": -0.27, "LAK": -0.31, "HSE06": -0.34}}, {"line": "In 3d of atom 10", "is": "a metal with a share of the trapped electrons", "neighbours": "O at 2.20, 2.24 and 2.30 Å; nearest metal In at 2.89 Å", "from_the_defect_Å": 1.87, "in_the_perfect_film": "O at 2.03, 2.06, 2.21, 2.31, 2.33 and 2.36 Å; nearest metal Ga at 2.93 Å", "moved_from_there_Å": 0.38, "s_electrons_gained_in_r²SCAN": 0.26, "initial-state_shift_in_r²SCAN_eV": 0.29, "of_which_the_change_from_the_perfect_film_eV": 0.15, "shift_with_the_hole_eV": {"r²SCAN": -0.52, "LAK": -0.52, "HSE06": -0.61}}], "other_atoms_within_4_Å": {"columns": "the atom (and its neighbours), its distance from the defect in Å, its initial-state shift in r²SCAN, and the change in that from the perfect film, in eV", "rows": ["O 87 (In2Ga, was In3Ga) 2.05 0.17 0.14", "In 51 (5 O) 2.05 -0.05 -0.29", "In 27 (5 O, was 6 O) 2.28 -0.51 0.28", "O 104 (In2Ga, was In3Ga) 2.39 -0.22 0.05", "O 81 (In3) 2.71 -0.33 0.15", "O 127 (In3) 2.96 -0.34 -0.05", "In 14 (5 O, was 6 O) 3.02 -0.04 0.00", "O 113 (In3, was In4) 3.08 -0.24 -0.09", "O 159 (In4) 3.21 0.08 -0.11", "Ga 57 (4 O, was 5 O) 3.23 0.11 -0.11", "O 124 (In2Ga) 3.48 -0.32 0.06", "O 111 (In4) 3.54 0.58 0.07", "In 39 (5 O, was 6 O) 3.58 0.24 0.12", "O 166 (In2Ga) 3.60 -0.29 0.01", "In 45 (5 O) 3.76 0.10 -0.03", "O 177 (In3Ga) 3.76 0.21 0.09", "O 106 (In3) 3.92 -0.20 -0.09", "O 174 (In4, was In3) 3.96 -0.34 0.02"]}, "initial-state_shifts_in_r²SCAN_of_the_cell's_107_O": {"mean_change_from_the_perfect_film_of_the_13_within_4_Å_eV": -0.02, "greatest_eV": {"here": 0.81, "at_the_same_sites_in_the_perfect_film": 0.73}, "number_over_+0.8_eV": {"here": 1, "at_the_same_sites_in_the_perfect_film": 0}}, "mean_seconds_for_one_hole_on_16_vCPUs,_with_the_last_two_starting_from_r²SCAN's_orbitals": {"the start in PBEsol": 296, "r²SCAN": 454, "LAK": 645, "HSE06": 2630}, "run_times": ["r²SCAN ground state, with core levels and field gradients, in VASP, 2 runs (179 to 180 atoms): 660 to 662 s each on 16 vCPUs (Intel Xeon).", "single points with a core hole in r²SCAN, then LAK, then HSE06, in VASP, 2 runs (179 atoms): 3,733 to 4,323 s each on 16 vCPUs (AMD EPYC).", "LAK ground state, with core levels and field gradients, in VASP (179 atoms): 907 s on 16 vCPUs (AMD EPYC).", "HSE06 ground state, with core levels and field gradients, in VASP (179 atoms): 3,266 s on 16 vCPUs (Intel Xeon)."]}